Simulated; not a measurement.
{"formula": "FeNi2Rh", "space_group": "I4/mmm", "property": "plasma frequency and Fermi velocity", "method": {"name": "r²SCAN", "program": "The DFT code and BoltzTraP2 26.3.1", "known_error": "In our tests on 28 metals, its plasma frequencies missed the measured ones by 13% in the median and were mostly too high, most of all in the magnets Fe and FeSn, at 1.7 and 2.6 times the measured."}, "notes": ["BoltzTraP2 interpolated the bands from 905 irreducible k-points. The sums over the Fermi surface are at 300 K, without spin–orbit coupling. The plasma frequency is Drude's, unscreened. All electrons are taken to have one mean free path λ, which isn't calculated. Correlations that make electrons heavier are left out.", "These are the figures of the magnetic order that is given, and can change much with that order.", "The remaining notes are on the crystal's structure and ground state.", "r²SCAN puts the magnetic metals Cr, Fe and Co too low in energy beside many of their compounds, so one that has been made can seem unstable, most of all where that element is among its competing phases.", "r²SCAN can give a metal moments that are too large, or that the real one lacks, and can choose the wrong order."], "caution": "The crystal's structure or ground state is in some doubt; see the notes after the results.", "values": {"plasma_frequency_eV": 5.39, "rms_fermi_velocity_1e5_m_per_s": 5.93, "resistivity_times_mean_free_path_1e-16_ohm_m2": 11.3, "lowest_plasma_frequency_eV": 5.24, "highest_plasma_frequency_eV": 5.66, "resistivity_times_mean_free_path_along_best_axis_1e-16_ohm_m2": 9.63, "resistivity_times_mean_free_path_along_worst_axis_1e-16_ohm_m2": 12.5, "spin_polarisation_of_current_percent": 53}, "structure": {"cell": {"a": 3.599, "c": 7.33}, "sites": [["Fe", "2a", 0, 0, 0], ["Ni", "4d", 0, 0.5, 0.25], ["Rh", "2b", 0, 0, 0.5]], "relaxed_in": "r²SCAN", "starting_structure": "a calculated one from the Alexandria database"}, "ground_state": {"method": "r²SCAN", "program": "dft", "energy_above_hull_meV_per_atom": 20, "magnetic_order": "ferromagnetic"}, "notes_on_the_results": {"notes": ["The plasma frequency is 5.24 eV in the ab plane and 5.66 along c, with a root mean square of 5.39.", "The resistivity times λ is 12.5 × 10⁻¹⁶ Ω m² in the ab plane and 9.63 along c, with a harmonic mean of 11.3.", "The mean plasma frequency is 4.71 eV for the majority spin and 2.62 eV for the minority spin, which add in squares. In these sums the two spins have 0.16 and 0.22 states per eV and atom, with root-mean-square velocities of 8.00 and 3.79 × 10⁵ m/s. With one relaxation time, the current's spin polarisation is 53%, in favour of the majority spin.", "The remaining notes are on the crystal's structure and ground state.", "The crystal lies 20 meV per atom above another structure of this formula, one from Alexandria in space group P4/mmm.", "The ground state leaves out spin–orbit coupling, which is strong on Rh, and can change or remove the moments, and with them the order and any gap."]}, "run_times": {"this_property": ["r²SCAN single point with band energies, 6 runs (4 atoms, 4,500 k-points, spin-polarised): from 11 s (bands at 320 k-points) to 17 s (bands at 380 k-points) on 16 vCPUs (Intel Xeon), summing to 83 s.", "BoltzTraP2, band interpolation and Boltzmann transport, 3 runs (4 atoms, 9 bands): from 28 s (380 irreducible k-points) to 32 s (153 irreducible k-points) on 4 vCPUs (AMD EPYC), summing to 89 s.", "Together these used 28 vCPU-minutes."]}}